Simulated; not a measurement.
{"material": "amorphous Sn₃₁Zn₃₀Si₂₄Ga₁₅ oxide", "nominal_atomic_percent": {"Ga": 5.71, "O": 61.9, "Si": 9.14, "Sn": 11.81, "Zn": 11.43}, "how_its_cells_were_made": "The learned potential PET-MAD-S 1.6 cooled 6 melts of about 102 atoms (starting temperature 3300 to 4300 K) at 73 to 94 K/ps, with its pressure corrected to DFT's, to 45% of their starting temperature, and then to 300 K in a few ps. VASP, in r²SCAN+rVV10 without spin, then relaxed each glass's atoms and volume at 0 K. Springs kept the hot anions from pairing. So fast a quench leaves more disorder than a real glass has, and the composition may really crystallise or unmix.", "cells": 6, "density": {"method": "The volume that VASP's r²SCAN+rVV10 gave after the learned potential's quench.", "known_error": "It was 4% from the measured density (root mean square) in 45 oxide glasses and dense films.", "g_per_cm3": 5.06}, "thermal_conductivity": {"method": "Calculated by the harmonic theory of Allen and Feldman, in r²SCAN+rVV10 without spin, by our plane-wave PAW DFT code. That relaxed each cell's atoms again at its volume, to 0.003 eV/Å, and found its force constants by perturbation theory, at 500 eV and Γ. They were interpolated to 4×4×4 wavevectors, with the long-ranged forces of the Born charges. A mode's diffusivity sums its couplings to the others by the heat flux, and we gave that sum's delta function a Gaussian's standard deviation of 1.1 to 1.2 meV, which is four spacings of the lower half of the modes. The modes have Bose–Einstein statistics, and the structure is frozen at every temperature. Anharmonicity, the long free paths of sound waves, any electrons' heat and a film's interfaces are left out.", "known_error": "It usually reads low, and it failed its check on films. For about 55 bulk oxide glasses at room temperature, it gave a median 0.8 of the measured value, and 0.65 to 1.1 for eight in ten. About a quarter of those were measured as diffusivities, which we multiplied by our own heat capacities. For 19 oxide and nitride films the median was 0.8 too, but that range was 0.5 to 1.6, and it predicted the changes between one laboratory's films no better than assuming none. In–Zn and In–Ga–Zn oxides read 0.45 to 0.75, and no oxide of Hf or Zr could be checked. Other temperatures are nearly unchecked, and the cold values can be much lower still, as Si₃N₄'s was at 100 K.", "numerical_tests": "In tests on three to fourteen oxide cells each, other k-points, a higher cutoff or HSE06 moved the value at 300 K by under 2%. Twice the atoms moved Al₂O₃'s by 2%, and SiO₂'s by −1 ± 8%. VASP's force constants, with our own sum, agreed within 3% in two cells.", "at_300_k_w_per_m_k": 0.691, "its_standard_error_over_the_cells": 0.008, "by_cell_at_300_k_w_per_m_k": {"1": 0.66, "2": 0.688, "3": 0.705, "4": 0.709, "5": 0.678, "6": 0.707}, "thermal_diffusivity_at_300_k_mm2_per_s": 0.29, "by_temperature_w_per_m_k": {"100 K": 0.403, "150 K": 0.524, "200 K": 0.601, "250 K": 0.654, "300 K": 0.691, "400 K": 0.738, "500 K": 0.764, "600 K": 0.781}}, "minimum_thermal_conductivity": {"method": "Cahill and Pohl's formula, for comparison, with the speeds of sound from Voigt's averages of VASP's r²SCAN+rVV10 elastic constants. For those a learned potential proposed how the ions follow a strain.", "known_error": "For about 75 oxides and nitrides, the value at 300 K was a median 1.0 times the measured one, and 0.7 to 1.6 for eight in ten. Such cells' Young's moduli average about a fifth under the measured ones, so the speeds are probably a tenth low.", "longitudinal_and_transverse_speeds_km_per_s": [5.3, 2.77], "at_300_k_w_per_m_k": 0.99, "at_high_temperature_w_per_m_k": 1.1}, "thermodynamics": {"method": "Our harmonic sums over the same r²SCAN+rVV10 modes of our DFT code, at constant volume.", "known_error": "They weren't checked against measurements. They leave out anharmonicity, expansion, the glass transition and the configurational entropy.", "heat_capacity_j_per_g_k": {"100 K": 0.2, "150 K": 0.295, "200 K": 0.37, "250 K": 0.427, "300 K": 0.471, "400 K": 0.532, "500 K": 0.568, "600 K": 0.591}, "vibrational_entropy_at_300_k_j_per_k_and_mole_of_atoms": 19.1, "zero_point_energy_mev_per_atom": 76.0}, "vibrations": {"method": "Our sums over the same harmonic r²SCAN+rVV10 modes and Allen–Feldman diffusivities of our DFT code, with the cells pooled. A participation ratio is 1 where all atoms share a mode's energy equally.", "known_error": "They weren't checked against measurements. In four cells of various glasses, VASP's wavenumbers agreed within about 5 cm⁻¹ (root mean square). So small a cell describes the lowest band poorly, and overstates a localised mode's participation ratio.", "columns": ["per cent of the modes", "their mean diffusivity in mm²/s", "per cent of the conductivity at 300 K", "their mean participation ratio at Γ", "per cent of the infrared intensity at Γ, by the Born charges of every cell"], "by_wavenumber_per_cm": {"0 to 100": [8.9, 0.561, 23.8, 0.25, 1.0], "100 to 200": [19.0, 0.394, 34.5, 0.36, 4.7], "200 to 300": [16.0, 0.283, 19.4, 0.39, 9.2], "300 to 400": [11.7, 0.181, 8.1, 0.31, 10.1], "400 to 500": [10.8, 0.155, 5.5, 0.24, 13.2], "500 to 600": [10.4, 0.168, 4.8, 0.22, 14.3], "600 to 700": [7.5, 0.131, 2.2, 0.15, 10.1], "700 to 800": [4.6, 0.068, 0.6, 0.07, 5.9], "800 to 900": [3.5, 0.061, 0.3, 0.06, 8.0], "900 to 1000": [4.5, 0.108, 0.5, 0.09, 13.4], "1000 to 1100": [2.5, 0.112, 0.2, 0.06, 8.0], "1100 to 1200": [0.5, 0.06, 0.0, 0.02, 1.9], "1200 to 1300": [0.1, 0.02, 0.0, 0.02, 0.2]}}, "dielectric_response": {"method": "Perturbation theory in r²SCAN+rVV10 by our DFT code, on a shifted 2×2×2 mesh, with the ions' part from the harmonic modes at Γ. One soft mode can dominate that part in a cell, so these are medians over every cell.", "known_error": "These weren't themselves checked against measurements. In 356 oxide cells both constants were a median 2% above those of a method in VASP, whose static constant erred by about 25% against measured oxides. That one was 1.6 to 1.8 times too high for five of nine films with much La or Zr, and only 0.4 to 0.6 of the four highest measured constants, those of Nb₂O₅, SrTa₂O₆, LaLuO₃ and a bismuth borate.", "electronic_dielectric_constant": 3.48, "static_dielectric_constant": 11.0, "mean_born_charges_e": {"Ga": 2.94, "O": -1.91, "Si": 3.29, "Sn": 3.93, "Zn": 2.15}}, "run_times": ["r²SCAN+rVV10 relaxation, perturbation theory with a field and Allen–Feldman sums in our DFT code, 6 runs (100 to 103 atoms): 385 to 594 s each on 16 vCPUs (AMD EPYC)."]}